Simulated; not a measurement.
{"series": "Core levels after adsorption of the carboxylic acids, RCOOH, on bare C54-TiSi₂(001)", "what_changes": "the group R", "about": "These values are gathered from the members' own records, and the series may have further members that aren't given here. A pair of members is compared in the methods that have both. The methods disagree on it if two put it in opposite orders, each by more than any stated margin, and it's otherwise too close to tell if one is within that margin. Signs are counted likewise. A percentage is null where the mean size is within the margin. Agreement between methods doesn't show that they're right.", "quantities": [{"quantity": "O 1s binding energy from the Fermi level, in eV", "methods_and_checks": ["Plane-wave PAW DFT in VASP 6.6.1, as the difference of total energies with and without a core hole, corrected on a surface for the hole's periodic images. Each functional takes the same structure, which r²SCAN+rVV10 in our DFT code relaxed, mostly from a learned potential's proposal. Each element's binding energies are tied to one measured line, so the functionals' agreement on their size shows little, and it's their changes between members that test them. The runs have a frozen core, and on our test molecules r²SCAN's 2p shifts of Al, Si, P and S were on average 6 to 7% larger than all-electron PySCF's, by up to 0.6 eV, and some metals' were off by as large a share or more. A small shift whose initial- and final-state parts nearly cancel can be off by a larger one. A member with unlike atoms of an element gives the sort that its note names. Unless the quantity names an element, that atom can be of another element from one member to the next, as the one that binds comes first. Outside metals each face has its own zero, its vacuum level, so a change of binding energy between faces includes that of their potentials, and spectra wouldn't show it as it stands. Members can differ in their site and coverage, and their own records have the known errors."], "members": [{"member": "HCOOH", "note": "1s of O in HCOOH, bonded to C, and to Si and Ti of the surface; its sort is unchecked against measurements", "r²SCAN": 532.15, "RPBE": 532.08, "PBEsol": 532.26}, {"member": "AcOH", "note": "1s of O in AcOH, bonded to C, and to Si and Ti of the surface; its sort is unchecked against measurements", "r²SCAN": 532.08, "RPBE": 532.01, "PBEsol": 532.18}, {"member": "EtCOOH", "note": "1s of O in EtCOOH, bonded to C, and to Si and Ti of the surface; its sort is unchecked against measurements", "r²SCAN": 532.09, "RPBE": 532.01, "PBEsol": 532.19}, {"member": "CF3COOH", "note": "1s of O in CF3COOH, bonded to C, and to Si and Ti of the surface; its sort is unchecked against measurements", "r²SCAN": 532.34, "RPBE": 532.23, "PBEsol": 532.41}], "agreement": {"margin": 0.1, "all methods": {"on_each_member's_sign": {"agree": 4, "disagree": 0}, "on_each_pair's_order": {"agree": 3, "disagree": 0, "too_close_to_tell": 3}}, "RPBE against r²SCAN": {"on_each_member's_sign": {"agree": 4, "disagree": 0}, "on_each_pair's_order": {"agree": 3, "disagree": 0, "too_close_to_tell": 3}, "mean_difference": -0.0825, "mean_absolute_difference_as_percent_of_the_mean_size": 0.0, "mean_absolute_difference_in_changes_between_members_as_percent_of_their_mean_size": 15.5}, "PBEsol against r²SCAN": {"on_each_member's_sign": {"agree": 4, "disagree": 0}, "on_each_pair's_order": {"agree": 3, "disagree": 0, "too_close_to_tell": 3}, "mean_difference": 0.095, "mean_absolute_difference_as_percent_of_the_mean_size": 0.0, "mean_absolute_difference_in_changes_between_members_as_percent_of_their_mean_size": 14.3}}}, {"quantity": "shift of the named atom's line from the free molecule's, in eV", "methods_and_checks": ["Plane-wave PAW DFT in VASP 6.6.1, as the difference of total energies with and without a core hole, corrected on a surface for the hole's periodic images. Each functional takes the same structure, which r²SCAN+rVV10 in our DFT code relaxed, mostly from a learned potential's proposal. Each element's binding energies are tied to one measured line, so the functionals' agreement on their size shows little, and it's their changes between members that test them. The runs have a frozen core, and on our test molecules r²SCAN's 2p shifts of Al, Si, P and S were on average 6 to 7% larger than all-electron PySCF's, by up to 0.6 eV, and some metals' were off by as large a share or more. A small shift whose initial- and final-state parts nearly cancel can be off by a larger one. A member with unlike atoms of an element gives the sort that its note names. Unless the quantity names an element, that atom can be of another element from one member to the next, as the one that binds comes first. Outside metals each face has its own zero, its vacuum level, so a change of binding energy between faces includes that of their potentials, and spectra wouldn't show it as it stands. Members can differ in their site and coverage, and their own records have the known errors."], "members": [{"member": "HCOOH", "note": "1s of O in HCOOH, bonded to C, and to Si and Ti of the surface; counted from free HCOOH's O bonded to C; its sort is unchecked against measurements", "RPBE": -3.06, "PBEsol": -2.86}, {"member": "AcOH", "note": "1s of O in AcOH, bonded to C, and to Si and Ti of the surface; counted from free AcOH's O bonded to C; its sort is unchecked against measurements", "RPBE": -2.42, "PBEsol": -2.24}, {"member": "EtCOOH", "note": "1s of O in EtCOOH, bonded to C, and to Si and Ti of the surface; counted from free EtCOOH's O bonded to C; its sort is unchecked against measurements", "RPBE": -2.28, "PBEsol": -2.09}, {"member": "CF3COOH", "note": "1s of O in CF3COOH, bonded to C, and to Si and Ti of the surface; counted from free CF3COOH's O bonded to C; its sort is unchecked against measurements", "RPBE": -3.39, "PBEsol": -3.23}]}, {"quantity": "C 1s binding energy from the Fermi level, in eV", "methods_and_checks": ["Plane-wave PAW DFT in VASP 6.6.1, as the difference of total energies with and without a core hole, corrected on a surface for the hole's periodic images. Each functional takes the same structure, which r²SCAN+rVV10 in our DFT code relaxed, mostly from a learned potential's proposal. Each element's binding energies are tied to one measured line, so the functionals' agreement on their size shows little, and it's their changes between members that test them. The runs have a frozen core, and on our test molecules r²SCAN's 2p shifts of Al, Si, P and S were on average 6 to 7% larger than all-electron PySCF's, by up to 0.6 eV, and some metals' were off by as large a share or more. A small shift whose initial- and final-state parts nearly cancel can be off by a larger one. A member with unlike atoms of an element gives the sort that its note names. Unless the quantity names an element, that atom can be of another element from one member to the next, as the one that binds comes first. Outside metals each face has its own zero, its vacuum level, so a change of binding energy between faces includes that of their potentials, and spectra wouldn't show it as it stands. Members can differ in their site and coverage, and their own records have the known errors."], "members": [{"member": "HCOOH", "note": "1s of C in HCOOH, bonded to H and 2 O, and to Si of the surface; its sort is unchecked against measurements", "r²SCAN": 287.17, "RPBE": 287.06, "PBEsol": 287.16}, {"member": "AcOH", "note": "1s of C in AcOH, bonded to 2 O and C, and to Si of the surface; its sort is unchecked against measurements", "r²SCAN": 287.28, "RPBE": 287.18, "PBEsol": 287.31}, {"member": "EtCOOH", "note": "1s of C in EtCOOH, bonded to 2 O and C, and to Si of the surface; its sort is unchecked against measurements", "r²SCAN": 287.22, "RPBE": 287.13, "PBEsol": 287.27}, {"member": "CF3COOH", "note": "1s of C in CF3COOH, bonded to 2 O and C, and to Si of the surface; its sort is unchecked against measurements", "r²SCAN": 287.72, "RPBE": 287.58, "PBEsol": 287.7}], "agreement": {"margin": 0.1, "all methods": {"on_each_member's_sign": {"agree": 4, "disagree": 0}, "on_each_pair's_order": {"agree": 4, "disagree": 0, "too_close_to_tell": 2}}, "RPBE against r²SCAN": {"on_each_member's_sign": {"agree": 4, "disagree": 0}, "on_each_pair's_order": {"agree": 4, "disagree": 0, "too_close_to_tell": 2}, "mean_difference": -0.11, "mean_absolute_difference_as_percent_of_the_mean_size": 0.0, "mean_absolute_difference_in_changes_between_members_as_percent_of_their_mean_size": 9.4}, "PBEsol against r²SCAN": {"on_each_member's_sign": {"agree": 4, "disagree": 0}, "on_each_pair's_order": {"agree": 4, "disagree": 0, "too_close_to_tell": 2}, "mean_difference": 0.0125, "mean_absolute_difference_as_percent_of_the_mean_size": 0.0, "mean_absolute_difference_in_changes_between_members_as_percent_of_their_mean_size": 14.6}}}, {"quantity": "shift from the substrate's own line, of a surface atom that the species has changed, in eV", "methods_and_checks": ["Plane-wave PAW DFT in VASP 6.6.1, as the difference of total energies with and without a core hole, corrected on a surface for the hole's periodic images. Each functional takes the same structure, which r²SCAN+rVV10 in our DFT code relaxed, mostly from a learned potential's proposal. Each element's binding energies are tied to one measured line, so the functionals' agreement on their size shows little, and it's their changes between members that test them. The runs have a frozen core, and on our test molecules r²SCAN's 2p shifts of Al, Si, P and S were on average 6 to 7% larger than all-electron PySCF's, by up to 0.6 eV, and some metals' were off by as large a share or more. A small shift whose initial- and final-state parts nearly cancel can be off by a larger one. A member with unlike atoms of an element gives the sort that its note names. Unless the quantity names an element, that atom can be of another element from one member to the next, as the one that binds comes first. Outside metals each face has its own zero, its vacuum level, so a change of binding energy between faces includes that of their potentials, and spectra wouldn't show it as it stands. Members can differ in their site and coverage, and their own records have the known errors."], "members": [{"member": "HCOOH", "note": "2p3/2 of surface Ti bonded to 8 Si, and to O of the species; its sort is unchecked against measurements", "r²SCAN": 0.55, "RPBE": 0.51, "PBEsol": 0.51}, {"member": "AcOH", "note": "2p3/2 of surface Ti bonded to 8 Si, and to O of the species; its sort is unchecked against measurements", "r²SCAN": 0.54, "RPBE": 0.51, "PBEsol": 0.51}, {"member": "EtCOOH", "note": "2p3/2 of surface Ti bonded to 8 Si, and to O of the species; its sort is unchecked against measurements", "r²SCAN": 0.55, "RPBE": 0.51, "PBEsol": 0.52}, {"member": "CF3COOH", "note": "2p3/2 of surface Ti bonded to 8 Si, and to O of the species; its sort is unchecked against measurements", "r²SCAN": 0.56, "RPBE": 0.52, "PBEsol": 0.53}], "agreement": {"margin": 0.1, "all methods": {"on_each_member's_sign": {"agree": 4, "disagree": 0}, "on_each_pair's_order": {"agree": 0, "disagree": 0, "too_close_to_tell": 6}}, "RPBE against r²SCAN": {"on_each_member's_sign": {"agree": 4, "disagree": 0}, "on_each_pair's_order": {"agree": 0, "disagree": 0, "too_close_to_tell": 6}, "mean_difference": -0.0375, "mean_absolute_difference_as_percent_of_the_mean_size": 6.8, "mean_absolute_difference_in_changes_between_members_as_percent_of_their_mean_size": null}, "PBEsol against r²SCAN": {"on_each_member's_sign": {"agree": 4, "disagree": 0}, "on_each_pair's_order": {"agree": 0, "disagree": 0, "too_close_to_tell": 6}, "mean_difference": -0.0325, "mean_absolute_difference_as_percent_of_the_mean_size": 5.9, "mean_absolute_difference_in_changes_between_members_as_percent_of_their_mean_size": null}}}]}